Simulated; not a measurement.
{"formula": "Mo2RuAl", "space_group": "Immm", "property": "orbital make-up of the electronic states", "method": {"name": "r²SCAN, with Löwdin's projections of the states", "program": "our DFT code", "known_error": "In our tests on 61 crystals, our DFT code and VASP agreed within 0.05 eV on a centre and 1 point on a share nine times in ten, but another choice of orbitals often changes a share by 10 to 60% of itself, and typically moves a centre by 0.1 eV, or by 0.3 for an early metal's d and 0.7 for a metal's p."}, "notes": ["Our DFT code projects the states on free atoms' orbitals, made orthogonal by Löwdin's method, and our own script averages over energy, so counts and shares are approximate.", "A shell's centre is the mean energy of the middle 80% of its filled states, over all its element's atoms, and its marks are the means around their 10% and 90% points. Its count includes its share of the bonds, so a formally empty shell has one too.", "Energies are from the Fermi level, and states are counted down to −12 eV, or −17 for Mo 4d and Al 3p. A shell may have gaps between its marks, so its centre is a mean and needn't be a level. Weight in a distant band can pull a mark far out, and the centre too.", "Densities of states are of both spins, and are converged to about 5%, except beside narrow peaks and in dips. Those at the Fermi level are averaged over about 0.1 eV, so beside a steep edge they take in its tail.", "The rest of the states lies in shells that aren't named, such as most elements' outer s, or in no orbital, as between the atoms. Most metals' empty p shells aren't projected on, so their neighbours' counts and shares take in part of that weight."], "values": {"filled_shells": {"Mo 4d": {"electrons_per_atom": 5.2, "centre_eV": -3.01, "lower_mark_eV": -5.2, "upper_mark_eV": -0.9}, "Ru 4d": {"electrons_per_atom": 7.4, "centre_eV": -3.0, "lower_mark_eV": -5.0, "upper_mark_eV": -1.1}, "Al 3p": {"electrons_per_atom": 2.2, "centre_eV": -3.65, "lower_mark_eV": -6.1, "upper_mark_eV": -1.2}}, "states_at_the_fermi_level_per_eV_per_atom": 0.44, "mean_states_per_eV_per_atom_in_ranges_from_the_fermi_level": {"−1.5 to 0 eV": 0.63, "−0.3 to 0 eV": 0.4, "0 to 0.3 eV": 0.5, "0 to 1.5 eV": 0.64}, "shares_at_the_fermi_level_percent": {"Mo 4d": 66, "Ru 4d": 23, "Al 3p": 4, "the rest": 7}, "states_at_the_fermi_level_per_eV_per_atom_of_its_element": {"Mo 4d": 0.58, "Ru 4d": 0.4, "Al 3p": 0.075}}, "structure": {"cell": {"a": 3.115, "b": 4.193, "c": 8.901}, "sites": [["Mo", "4i", 0, 0, 0.2462], ["Ru", "2b", 0, 0.5, 0.5], ["Al", "2d", 0.5, 0, 0.5]], "relaxed_in": "r²SCAN", "starting_structure": "a calculated one from the Alexandria database"}, "ground_state": {"method": "r²SCAN", "program": "our DFT code", "energy_above_hull_meV_per_atom": 65, "magnetic_order": "none"}, "notes_on_the_results": {"notes": ["Within 1.5 eV of the Fermi level the density of states, per eV and atom and averaged over about 0.1 eV, is highest (0.97) at −1.10 eV. Within 1.5 eV of the Fermi level it is lowest (0.36) at −0.35 eV."]}, "run_times": {"this_property": ["Our DFT code, r²SCAN single point with density of states (4 atoms, 12×12×12 k-mesh, 22×22×22 k-mesh for the density of states): 19 s on 16 vCPUs (AMD EPYC)."]}}